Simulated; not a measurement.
{"formula": "Sr3Au2", "space_group": "R-3", "property": "shifts of the vibrations at Γ with pressure", "method": {"name": "harmonic modes at Γ, from force constants by perturbation theory in r²SCAN, in cells with 2% less and more volume, with the shape and atoms relaxed", "program": "The DFT code, with our own scripts for the modes and their slopes", "known_error": "In our only test on a metal, Sb, the slope was nearly twice the measured one, while in 14 insulators without moments, half of 62 measured slopes, all under 10 cm⁻¹ per GPa, were met within 0.4."}, "notes": ["A Grüneisen parameter is −d ln ν/d ln V, and a slope is that times the frequency over the bulk modulus, both at zero pressure and 0 K.", "Under 50 cm⁻¹ neither a Grüneisen parameter nor a slope counts as a value, since a small error in the forces can change them much.", "In our tests, two codes' Grüneisen parameters differed by up to 0.15 for lines above 170 cm⁻¹, and mostly by up to 0.4 for those from 90 to 150, and none under 90 was compared. For a line near 90 cm⁻¹ that pressure softens fast, they were −5.9 and −4.4.", "In our tests on 20 non-magnetic metals in r²SCAN, 1.5 times the k-points along each axis changed the highest line's Grüneisen parameter by 3% or less in 18, and by 10 and 14% in the other two.", "The k-points can move a metal's low modes far: in our tests a denser mesh raised one by half in one metal, and made a large imaginary one real in another.", "The values leave out spin–orbit coupling."], "caution": "Some of these results are doubtful; see the notes after them.", "structure": {"cell": {"a": 9.653, "c": 18.552}, "sites": [["Sr", "3a", 0, 0, 0], ["Sr", "6c", 0, 0, 0.2006], ["Sr", "18f", 0.0115, 0.2624, 0.5931], ["Au", "18f", 0.0239, 0.6115, 0.5673]], "relaxed_in": "r²SCAN", "starting_structure": "a measured one from the Crystallography Open Database"}, "values": {"highest_mode_slope_cm-1_per_GPa": 3.7, "highest_mode_gruneisen_parameter": 0.8, "least_gruneisen_parameter_of_modes_from_50_cm-1": 0.5, "modes": [{"frequency_cm-1": 36, "symmetry": "Eg", "allowed_in": "Raman", "gruneisen_parameter": null, "slope_cm-1_per_GPa": null, "kinetic_energy_and_motion": "Au 89%"}, {"frequency_cm-1": 36, "symmetry": "Ag", "allowed_in": "Raman", "gruneisen_parameter": null, "slope_cm-1_per_GPa": null, "kinetic_energy_and_motion": "Au 87%"}, {"frequency_cm-1": 42, "symmetry": "Au", "allowed_in": "infrared", "gruneisen_parameter": null, "slope_cm-1_per_GPa": null, "kinetic_energy_and_motion": "Au 94%"}, {"frequency_cm-1": 43, "symmetry": "Eu", "allowed_in": "infrared", "gruneisen_parameter": null, "slope_cm-1_per_GPa": null, "kinetic_energy_and_motion": "Au 90%"}, {"frequency_cm-1": 49, "symmetry": "Eg", "allowed_in": "Raman", "gruneisen_parameter": null, "slope_cm-1_per_GPa": null, "kinetic_energy_and_motion": "Au 86%"}, {"frequency_cm-1": 55, "symmetry": "Eu", "allowed_in": "infrared", "gruneisen_parameter": 1.0, "slope_cm-1_per_GPa": 1.9, "kinetic_energy_and_motion": "Au 88%"}, {"frequency_cm-1": 57, "symmetry": "Ag", "allowed_in": "Raman", "gruneisen_parameter": 0.5, "slope_cm-1_per_GPa": 1.0, "kinetic_energy_and_motion": "Au 96%"}, {"frequency_cm-1": 57, "symmetry": "Eg", "allowed_in": "Raman", "gruneisen_parameter": 0.7, "slope_cm-1_per_GPa": 1.3, "kinetic_energy_and_motion": "Au 88%"}, {"frequency_cm-1": 63, "symmetry": "Ag", "allowed_in": "Raman", "gruneisen_parameter": 1.3, "slope_cm-1_per_GPa": 2.7, "kinetic_energy_and_motion": "Au 93%"}, {"frequency_cm-1": 65, "symmetry": "Au", "allowed_in": "infrared", "gruneisen_parameter": 1.0, "slope_cm-1_per_GPa": 2.2, "kinetic_energy_and_motion": "Au 94%"}, {"frequency_cm-1": 73, "symmetry": "Eu", "allowed_in": "infrared", "gruneisen_parameter": 1.1, "slope_cm-1_per_GPa": 2.7, "kinetic_energy_and_motion": "Sr 84%, Au 16%"}, {"frequency_cm-1": 74, "symmetry": "Au", "allowed_in": "infrared", "gruneisen_parameter": 0.8, "slope_cm-1_per_GPa": 2.1, "kinetic_energy_and_motion": "Sr 93%"}, {"frequency_cm-1": 76, "symmetry": "Eg", "allowed_in": "Raman", "gruneisen_parameter": 0.7, "slope_cm-1_per_GPa": 1.8, "kinetic_energy_and_motion": "Sr 89%"}, {"frequency_cm-1": 82, "symmetry": "Au", "allowed_in": "infrared", "gruneisen_parameter": 1.7, "slope_cm-1_per_GPa": 4.7, "kinetic_energy_and_motion": "Sr 66%, Au 34%"}, {"frequency_cm-1": 85, "symmetry": "Eg", "allowed_in": "Raman", "gruneisen_parameter": 1.3, "slope_cm-1_per_GPa": 3.7, "kinetic_energy_and_motion": "Sr 92%"}, {"frequency_cm-1": 85, "symmetry": "Ag", "allowed_in": "Raman", "gruneisen_parameter": 0.8, "slope_cm-1_per_GPa": 2.4, "kinetic_energy_and_motion": "Sr 93%"}, {"frequency_cm-1": 85, "symmetry": "Eu", "allowed_in": "infrared", "gruneisen_parameter": 1.4, "slope_cm-1_per_GPa": 4.2, "kinetic_energy_and_motion": "Sr 86%"}, {"frequency_cm-1": 88, "symmetry": "Eu", "allowed_in": "infrared", "gruneisen_parameter": 1.5, "slope_cm-1_per_GPa": 4.5, "kinetic_energy_and_motion": "Sr 77%, Au 23%"}, {"frequency_cm-1": 89, "symmetry": "Au", "allowed_in": "infrared", "gruneisen_parameter": 1.2, "slope_cm-1_per_GPa": 3.6, "kinetic_energy_and_motion": "Sr 97%"}, {"frequency_cm-1": 95, "symmetry": "Ag", "allowed_in": "Raman", "gruneisen_parameter": 1.2, "slope_cm-1_per_GPa": 3.9, "kinetic_energy_and_motion": "Sr 93%"}, {"frequency_cm-1": 97, "symmetry": "Ag", "allowed_in": "Raman", "gruneisen_parameter": 1.4, "slope_cm-1_per_GPa": 4.5, "kinetic_energy_and_motion": "Sr 94%"}, {"frequency_cm-1": 100, "symmetry": "Au", "allowed_in": "infrared", "gruneisen_parameter": 1.6, "slope_cm-1_per_GPa": 5.5, "kinetic_energy_and_motion": "Sr 92%"}, {"frequency_cm-1": 104, "symmetry": "Eg", "allowed_in": "Raman", "gruneisen_parameter": 1.9, "slope_cm-1_per_GPa": 6.6, "kinetic_energy_and_motion": "Sr 84%, Au 16%"}, {"frequency_cm-1": 111, "symmetry": "Ag", "allowed_in": "Raman", "gruneisen_parameter": 1.6, "slope_cm-1_per_GPa": 6.0, "kinetic_energy_and_motion": "Sr 96%"}, {"frequency_cm-1": 115, "symmetry": "Eu", "allowed_in": "infrared", "gruneisen_parameter": 1.5, "slope_cm-1_per_GPa": 5.9, "kinetic_energy_and_motion": "Sr 93%"}, {"frequency_cm-1": 126, "symmetry": "Eg", "allowed_in": "Raman", "gruneisen_parameter": 1.6, "slope_cm-1_per_GPa": 6.9, "kinetic_energy_and_motion": "Sr 98%"}, {"frequency_cm-1": 129, "symmetry": "Eu", "allowed_in": "infrared", "gruneisen_parameter": 1.1, "slope_cm-1_per_GPa": 5.1, "kinetic_energy_and_motion": "Sr 99%"}, {"frequency_cm-1": 132, "symmetry": "Au", "allowed_in": "infrared", "gruneisen_parameter": 0.8, "slope_cm-1_per_GPa": 3.7, "kinetic_energy_and_motion": "Sr 99%"}], "bulk_modulus_GPa": 29, "percent_change_of_axes_for_1_percent_of_volume": {"a": 0.43, "c": 0.15}}, "ground_state": {"method": "r²SCAN", "program": "dft", "energy_above_hull_meV_per_atom": 0, "magnetic_order": "none"}, "notes_on_the_results": {"notes": ["If it's really a metal, free electrons largely hide the infrared lines.", "A separate calculation of its harmonic spectrum, by frozen waves, found no imaginary mode at its own wavevectors."]}, "run_times": {"this_property": ["r²SCAN relaxation in a fixed cell, 7 runs (15 atoms, 175 k-points): from 10 s (1 step) to 54 s (4 steps) on 16 vCPUs, summing to 2.4 min.", "r²SCAN DFPT Γ-point phonons with their ground state, 3 runs (15 atoms, 175 k-points): 23 to 47 min each on 16 vCPUs, summing to 98 min.", "Together these used 27 vCPU-hours."]}}